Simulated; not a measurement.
{"series": "desorption of a group V dimer, as the crystal changes (reaction: 2 As (top layer) → As₂(g) + a dimer vacancy; face: (001)-c(4×4)β; cover of the other sites: none; at the two atoms of one dimer (bare As and bare As))", "what_changes": "the crystal", "about": "These values are gathered from the members' own records, and the series may have further members that aren't given here. A pair of members is compared in the methods that have both. The methods disagree on it if two put it in opposite orders, each by more than any stated margin, and it's otherwise too close to tell if one is within that margin. Signs are counted likewise. A percentage is null where the mean size is within the margin. Agreement between methods doesn't show that they're right.", "quantities": [{"quantity": "the largest rise on the whole way from the reactants to the products, any desorption included, in eV", "methods_and_checks": ["Plane-wave PAW DFT on slabs in the DFT code, with no zero-point terms. A learned potential proposed the structures, r²SCAN+rVV10 converged them, and any other method is a single point on those. This sort of step hasn't been checked against measurements. Where 17 of our saddles' energies from the gas were set against experiments, mostly for small molecules on silicon and metals, r²SCAN+rVV10 was off by 0.38 eV on average (70% of their mean size), and too low in 16. On the same structures the error was 0.30 eV (55%) in rev-vdW-DF2, 0.28 eV (51%) in RPBE. RPBE has no dispersion term, so can put a state that dispersion binds, as it does a large adsorbed molecule, far too high. The methods' agreement is therefore also counted without it."], "members": [{"member": "AlAs", "note": "No saddle was found, and the barrier is unknown."}, {"member": "GaAs", "note": "No saddle was found. Its own record lists a doubt.", "r²SCAN+rVV10": 4.65, "HSE06-D3(BJ)": 5.25, "rev-vdW-DF2": 4.27, "RPBE": 3.61}, {"member": "InAs", "note": "No saddle was found. Its own record lists a doubt.", "r²SCAN+rVV10": 3.68, "HSE06-D3(BJ)": 4.2, "rev-vdW-DF2": 3.54, "RPBE": 2.88}, {"member": "In₀.₅Ga₀.₅As", "note": "No saddle was found. Its own record lists a doubt.", "r²SCAN+rVV10": 3.75, "HSE06-D3(BJ)": 4.27, "rev-vdW-DF2": 3.54, "RPBE": 2.88}], "agreement": {"margin": 0.03, "all methods but RPBE": {"on_each_member's_sign": {"agree": 3, "disagree": 0}, "on_each_pair's_order": {"agree": 2, "disagree": 0, "too_close_to_tell": 1}}, "all methods": {"on_each_member's_sign": {"agree": 3, "disagree": 0}, "on_each_pair's_order": {"agree": 2, "disagree": 0, "too_close_to_tell": 1}}, "HSE06-D3(BJ) against r²SCAN+rVV10": {"on_each_member's_sign": {"agree": 3, "disagree": 0}, "on_each_pair's_order": {"agree": 3, "disagree": 0}, "mean_difference": 0.547, "mean_absolute_difference_as_percent_of_the_mean_size": 13.6, "mean_absolute_difference_in_changes_between_members_as_percent_of_their_mean_size": 8.2}, "rev-vdW-DF2 against r²SCAN+rVV10": {"on_each_member's_sign": {"agree": 3, "disagree": 0}, "on_each_pair's_order": {"agree": 2, "disagree": 0, "too_close_to_tell": 1}, "mean_difference": -0.243, "mean_absolute_difference_as_percent_of_the_mean_size": 6.0, "mean_absolute_difference_in_changes_between_members_as_percent_of_their_mean_size": 24.7}, "RPBE against r²SCAN+rVV10": {"on_each_member's_sign": {"agree": 3, "disagree": 0}, "on_each_pair's_order": {"agree": 2, "disagree": 0, "too_close_to_tell": 1}, "mean_difference": -0.903, "mean_absolute_difference_as_percent_of_the_mean_size": 22.4, "mean_absolute_difference_in_changes_between_members_as_percent_of_their_mean_size": 24.7}}}, {"quantity": "the reaction energy, in eV", "methods_and_checks": ["Plane-wave PAW DFT on slabs in the DFT code, with no zero-point terms. A learned potential proposed the structures, r²SCAN+rVV10 converged them, and any other method is a single point on those. This sort of step hasn't been checked against measurements. Where 17 of our saddles' energies from the gas were set against experiments, mostly for small molecules on silicon and metals, r²SCAN+rVV10 was off by 0.38 eV on average (70% of their mean size), and too low in 16. On the same structures the error was 0.30 eV (55%) in rev-vdW-DF2, 0.28 eV (51%) in RPBE. RPBE has no dispersion term, so can put a state that dispersion binds, as it does a large adsorbed molecule, far too high. The methods' agreement is therefore also counted without it."], "members": [{"member": "AlAs", "note": "Its own record lists a doubt.", "r²SCAN+rVV10": 4.51, "HSE06-D3(BJ)": 5.05, "rev-vdW-DF2": 4.18, "RPBE": 3.46}, {"member": "GaAs", "note": "Its own record lists a doubt.", "r²SCAN+rVV10": 4.65, "HSE06-D3(BJ)": 5.25, "rev-vdW-DF2": 4.27, "RPBE": 3.61}, {"member": "InAs", "note": "Its own record lists a doubt.", "r²SCAN+rVV10": 3.68, "HSE06-D3(BJ)": 4.2, "rev-vdW-DF2": 3.54, "RPBE": 2.88}, {"member": "In₀.₅Ga₀.₅As", "note": "Its own record lists a doubt.", "r²SCAN+rVV10": 3.75, "HSE06-D3(BJ)": 4.27, "rev-vdW-DF2": 3.54, "RPBE": 2.88}], "agreement": {"margin": 0.03, "all methods but RPBE": {"on_each_member's_sign": {"agree": 4, "disagree": 0}, "on_each_pair's_order": {"agree": 5, "disagree": 0, "too_close_to_tell": 1}}, "all methods": {"on_each_member's_sign": {"agree": 4, "disagree": 0}, "on_each_pair's_order": {"agree": 5, "disagree": 0, "too_close_to_tell": 1}}, "HSE06-D3(BJ) against r²SCAN+rVV10": {"on_each_member's_sign": {"agree": 4, "disagree": 0}, "on_each_pair's_order": {"agree": 6, "disagree": 0}, "mean_difference": 0.545, "mean_absolute_difference_as_percent_of_the_mean_size": 13.1, "mean_absolute_difference_in_changes_between_members_as_percent_of_their_mean_size": 7.1}, "rev-vdW-DF2 against r²SCAN+rVV10": {"on_each_member's_sign": {"agree": 4, "disagree": 0}, "on_each_pair's_order": {"agree": 5, "disagree": 0, "too_close_to_tell": 1}, "mean_difference": -0.265, "mean_absolute_difference_as_percent_of_the_mean_size": 6.4, "mean_absolute_difference_in_changes_between_members_as_percent_of_their_mean_size": 22.9}, "RPBE against r²SCAN+rVV10": {"on_each_member's_sign": {"agree": 4, "disagree": 0}, "on_each_pair's_order": {"agree": 5, "disagree": 0, "too_close_to_tell": 1}, "mean_difference": -0.94, "mean_absolute_difference_as_percent_of_the_mean_size": 22.7, "mean_absolute_difference_in_changes_between_members_as_percent_of_their_mean_size": 25.1}}}]}